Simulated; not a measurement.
{"formula": "RuPdZnSn", "space_group": "Pmmm", "property": "electric field gradients and quadrupole couplings", "method": {"name": "r²SCAN", "program": "our DFT code", "known_error": "In our tests on 74 crystals, 83 quadrupole couplings of various elements lay typically 10% from the measured ones, and within 25% four times in five, though small ones can be far off."}, "notes": ["The gradients are for atoms at rest. Vzz is the tensor's principal value of largest size. A coupling is the size of eQVzz/h, for the isotope's tabulated quadrupole moment Q (Stone, IAEA, INDC(NDS)-0833, 2021).", "Spin–orbit coupling is left out, which can move the gradients at and beside Sn. In our tests it moved some heavy elements' by next to nothing, and Bi's in Bi₂Se₃ by over half.", "The gradient at Pd is what is left of large parts that cancel. In our repeats of gradients over 0.3 × 10²¹ V/m² that passed our other checks, our DFT code's and VASP's sizes differed by over a quarter at 3 of 36 sites of Pd and 12 of 55 of Pt."], "caution": "Some of these results are doubtful; see the notes after them.", "structure": {"cell": {"a": 3.199, "b": 4.333, "c": 4.434}, "sites": [["Ru", "1a", 0, 0, 0], ["Pd", "1g", 0, 0.5, 0.5], ["Zn", "1d", 0.5, 0, 0.5], ["Sn", "1f", 0.5, 0.5, 0]], "relaxed_in": "r²SCAN", "starting_structure": "a calculated one from the Alexandria database"}, "values": {"sites": {"Ru": {"Vzz_1e21_V_per_m2": -2.63, "asymmetry": 0.6, "isotope": "101Ru", "quadrupole_coupling_size_MHz": 29.3, "highest_NQR_line_MHz": 8.28}, "Pd": {"Vzz_1e21_V_per_m2": 5.99, "asymmetry": 0.91, "isotope": "105Pd", "quadrupole_coupling_size_MHz": 95.5, "highest_NQR_line_MHz": 25.6}, "Zn": {"Vzz_1e21_V_per_m2": 3.27, "asymmetry": 0.44, "Vzz_axis": "along b", "isotope": "67Zn", "quadrupole_coupling_size_MHz": 9.66, "highest_NQR_line_MHz": 2.8}, "Sn": {"Vzz_1e21_V_per_m2": -12.6, "asymmetry": 0.61}}}, "ground_state": {"method": "r²SCAN", "program": "our DFT code", "energy_above_hull_meV_per_atom": 86, "magnetic_order": "none"}, "notes_on_the_results": {"notes": ["At Ru, Pd and Sn, a coarser mesh of k-points may change the gradient by up to a quarter, or by 0.04 × 10²¹ V/m² where it is small.", "Where the asymmetry is near 1, Vzz's sign and axis say little."]}, "run_times": {"this_property": ["Our DFT code, r²SCAN single point with electric field gradients, 2 runs (4 atoms): 10 s (6,084 k-points) and 26 s (16,200 k-points) on 16 vCPUs."]}}